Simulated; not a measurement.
{"formula": "Zr4W3", "space_group": "P6/mmm", "property": "plasma frequency and Fermi velocity", "method": {"name": "r²SCAN", "program": "The DFT code and BoltzTraP2 26.3.1", "known_error": "In our tests on 28 metals, its plasma frequencies missed the measured ones by 13% in the median and were mostly too high, most of all in the magnets Fe and FeSn, at 1.7 and 2.6 times the measured."}, "notes": ["BoltzTraP2 interpolated the bands from 1938 irreducible k-points. The sums over the Fermi surface are at 300 K, without spin–orbit coupling. The plasma frequency is Drude's, unscreened. All electrons are taken to have one mean free path λ, which isn't calculated. Correlations that make electrons heavier are left out."], "values": {"plasma_frequency_eV": 4.03, "rms_fermi_velocity_1e5_m_per_s": 3.8, "resistivity_times_mean_free_path_1e-16_ohm_m2": 13.0, "lowest_plasma_frequency_eV": 3.55, "highest_plasma_frequency_eV": 4.25, "resistivity_times_mean_free_path_along_best_axis_1e-16_ohm_m2": 12.3, "resistivity_times_mean_free_path_along_worst_axis_1e-16_ohm_m2": 14.7}, "structure": {"cell": {"a": 5.308, "c": 5.65}, "sites": [["Zr", "2c", "1/3", "2/3", 0], ["Zr", "2e", 0, 0, 0.2353], ["W", "3g", 0.5, 0, 0.5]], "relaxed_in": "r²SCAN", "starting_structure": "a calculated one from the Alexandria database"}, "ground_state": {"method": "r²SCAN", "program": "dft", "energy_above_hull_meV_per_atom": 114, "magnetic_order": "none"}, "notes_on_the_results": {"notes": ["The plasma frequency is 4.25 eV in the ab plane and 3.55 along c, with a root mean square of 4.03. On their own k-mesh, these sums have 0.85 states per eV and atom at the Fermi level.", "The resistivity times λ is 12.3 × 10⁻¹⁶ Ω m² in the ab plane and 14.7 along c, with a harmonic mean of 13.0."]}, "run_times": {"this_property": ["r²SCAN single point with band energies, 2 runs (7 atoms, 448 k-points): 16 s (bands at 60 k-points) and 18 s (bands at 140 k-points) on 4 vCPUs (Intel Xeon).", "r²SCAN single point with band energies, 7 runs (7 atoms, 448 k-points): from 7 s (bands at 297 k-points) to 31 s (bands at 1,938 k-points) on 16 vCPUs (Intel Xeon), summing to 2.1 min.", "BoltzTraP2, band interpolation and Boltzmann transport, 5 runs (7 atoms, 7 bands): from 6 s (60 irreducible k-points) to 45 s (1,938 irreducible k-points) on 4 vCPUs (AMD EPYC), summing to 75 s.", "Together these used 40 vCPU-minutes."]}}